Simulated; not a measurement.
{"formula": "Ca3Ga2P4", "space_group": "C2/c", "property": "point defect", "of": {"defect": "Eu on Ca's site", "site": ["Ca", "4e", 0, 0.1004, 0.25]}, "method": {"name": "HSE06 supercell at one k-point, with the atoms held where r²SCAN left them after a search in PBEsol, and corrected for its size", "program": "VASP 6.6.1, with our DFT code for the band gap and the permittivities, and pydefect 0.10.1 for the correction", "known_error": "Levels of a 4f shell weren't checked against measurement, but in r²SCAN Eu's lay 1.1 and 2.9 eV nearer the valence band, in two crystals, than an empirical model of spectra puts them."}, "notes": ["Each charge's spin was set by Hund's rule.", "The remaining notes are on the crystal's structure and ground state.", "The gap in r²SCAN is typically 20 to 30% too narrow, by our tests."], "caution": "Some of these results are doubtful; see the notes after them.", "structure": {"cell": {"a": 12.619, "b": 9.851, "c": 6.454, "beta": 91.02}, "sites": [["Ca", "4e", 0, 0.1004, 0.25], ["Ca", "8f", 0.1215, 0.3728, 0.9759], ["Ga", "8f", 0.2026, 0.1213, 0.5918], ["P", "8f", 0.1141, 0.3279, 0.4785], ["P", "8f", 0.1539, 0.088, 0.9382]], "relaxed_in": "r²SCAN", "starting_structure": "a calculated one from the Materials Project"}, "values": {"stable_charges": null, "transition_levels": null}, "ground_state": {"method": "r²SCAN", "program": "our DFT code", "energy_above_hull_meV_per_atom": 0, "magnetic_order": "none"}, "notes_on_the_results": {"notes": ["Charges from +3 to −1 were calculated, in a supercell of 54 atoms whose images lie 9.9 Å apart. There, at one mean-value k-point, away from Γ, VASP relaxed 16 defect structures with PBEsol, and then, with r²SCAN, the best at each charge that the defect held. A relaxation stops, often at its first step in the second functional, once it is predicted to gain under 4 meV more in the first or 8 meV in the second, and that gain is counted. One that runs out of steps may have up to 50 meV left. The size correction (after Kumagai and Oba) uses a static permittivity of 15 to 24 by axis. Of two sites it is on the one that is lowest at a charge of +1, by 0.02 eV in PBEsol. Its other charges were started only there, and on another site its levels may differ.", "VASP then ran HSE06 on three of the defect's structures and on the perfect cell, with the atoms held. Those are the states that were stable in r²SCAN or might become so, and the hybrid hasn't tested any other charge. The valence-band top is the perfect cell's highest level, moved by r²SCAN's step from its k-point to the true top, and the gap of 1.7 eV is HSE06's by our DFT code.", "Its levels in HSE06 aren't settled, since not every run finished soundly.", "Counting from the valence-band top, the study from r²SCAN's energies, in the same gap, has (+1/0) at 0.17 eV.", "These further numbers aren't settled. By HSE06's own states, at 0 and −1, the charge is 0 throughout the gap."]}, "run_times": {"this_property": ["Our DFT code, r²SCAN single point (18 atoms, 24 k-points): 9 s on 4 vCPUs (AMD EPYC).", "Our DFT code, HSE06 single point with band energies (18 atoms, 50 k-points, bands at 3 k-points): 3.1 min on 32 vCPUs (AMD EPYC).", "Our DFT code, r²SCAN single point with band energies (18 atoms, 50 k-points, bands at 4 k-points): 15 s on 4 vCPUs (AMD EPYC).", "Our DFT code, r²SCAN DFPT Γ-point phonons, permittivity and Born charges with their ground state (18 atoms, 72 k-points, further k-points of its own for the field's response): 3.2 min on 16 vCPUs (AMD EPYC).", "pydefect, finite-size charge corrections, 18 runs: 2 to 3 s each on 4 vCPUs, summing to 37 s.", "Its runs, timed or not, include those on the perfect crystal, and the semilocal search for the defect's structures."]}}